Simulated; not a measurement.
{"formula": "SrZr(PO4)2", "space_group": "P-3m1", "property": "band gap", "method": {"name": "HSE06, without phonons or spin–orbit coupling, but for the values that name the coupling", "program": "dft", "known_error": "In our tests on crystals other than halides to which it gave 4 to 6 eV, HSE06 missed 14 measured band gaps by 0.4 eV on average, nearly always too narrow, and 28 edges of absorption by as much, either way."}, "structure": {"cell": {"a": 5.246, "c": 7.074}, "sites": [["Sr", "1a", 0, 0, 0], ["Zr", "1b", 0, 0, 0.5], ["P", "2d", "1/3", "2/3", 0.2337], ["O", "2d", "1/3", "2/3", 0.0218], ["O", "6i", 0.1748, 0.8252, 0.3134]], "relaxed_in": "r²SCAN", "starting_structure": "a calculated one from the Alexandria database"}, "values": {"band_gap_eV": 5.42, "gap_type": "indirect", "valence_top_at": "K", "conduction_bottom_at": "Γ", "least_direct_gap_eV": 5.53, "least_direct_gap_at": "Γ", "band_gap_with_spin_orbit_eV": 5.42}, "ground_state": {"method": "r²SCAN", "program": "dft", "energy_above_hull_meV_per_atom": 30, "band_gap_eV": 4.3, "magnetic_order": "none"}, "notes_on_the_results": {"notes": ["Spin–orbit coupling doesn't change the gap in r²SCAN on this structure, and so is taken not to change HSE06's.", "The remaining notes are on the crystal's structure and ground state.", "Another structure of this formula, one from the Materials Project in space group P-1, lies 25 meV per atom below the crystal."]}, "run_times": {"this_property": ["HSE06 single point with band energies (12 atoms, 36 k-points, bands at 3 k-points): 7 s on 16 vCPUs (AMD EPYC).", "r²SCAN+SOC single point with band energies (12 atoms, 72 k-points, with a search for the band edges over many further k-points): 5 s on 16 vCPUs (AMD EPYC).", "Together these used 3.2 vCPU-minutes.", "Of these, the runs added for a study of the band edges with spin–orbit coupling (methods run: r²SCAN+SOC) used 80 vCPU-seconds.", "A calculation may also rest on runs that weren't added for it."]}}